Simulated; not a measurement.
{"title": "Selective deposition: a molecule's loss from a full layer of benzotriazole on amorphous Si₃N₄ with 4.3 NH₂ and 4.3 NH per nm², by H₂O [water]", "notation": "A star marks what is bound to the surface. Where an atom or a bond is called the face's, it may be the layer's.", "scope": "Only a few sorts of loss were searched, and “the by-product” is whatever leaves the layer. What leaves may be another tautomer than the inhibitor's.", "series": [{"series": "Selective deposition: a molecule's loss from a layer of benzotriazole on each surface, by H₂O [water]", "what_changes": "the surface"}, {"series": "Selective deposition: a molecule's loss from a layer of each inhibitor on amorphous Si₃N₄ with 4.3 NH₂ and 4.3 NH per nm², by H₂O [water]", "what_changes": "the inhibitor"}, {"series": "Selective deposition: a molecule's loss from a layer of benzotriazole on amorphous Si₃N₄ with 4.3 NH₂ and 4.3 NH per nm², by each co-reactant", "what_changes": "the co-reactant"}], "method": {"slab": "The slab was cut from a glass that learned NEP potentials quenched from the melt, and that r²SCAN+rVV10 relaxed to zero stress. Its lower part is held, and the cut bonds there are capped with H. The learned PET-MAD-S 1.6 annealed both the glass and the slab's top, and r²SCAN+rVV10 then chose among several forms. It carries a layer of C₆H₄N₃ from benzotriazole, held by N–Si bonds, in place of some of the face's NH₂ (benzotriazole + NH₂* → C₆H₄N₃* + NH₃), with 4 in the cell, or 3.4 per nm². Learned potentials proposed that packing, and it's full by our own criterion. For each sort of loss up to three molecules were tried, from the half that the potential finds better held (or the nearest pairs, for a disulfide), and the easiest is given. A weaker one may go sooner, and the last ones later. For this record DFT relaxed all but the 39 held atoms of the slab's 145 (Si₃₁C₂₄H₃₆N₅₄), in a periodic cell of 10.73 by 10.87 Å at 87° (1.16 nm²) that is 30 Å high.", "dft": "Plane-wave PAW DFT, with a cutoff of 540 eV (around which the plane waves fade out), the Γ point alone, Gaussian smearing of 0.01 eV and a dipole correction. Each gas is one molecule in a box, at the same cutoff. Structures were converged on r²SCAN+rVV10's own forces, to 0.03 eV/Å unless a doubt says otherwise, by our optimiser, in which a learned potential only chooses the next point. Each energy is then a single point with a search for lower electronic states, magnetic ones included. The values in HSE06-D3(BJ), optB88-vdW, rev-vdW-DF2 and ωB97M-V are such single points on r²SCAN+rVV10's structures, and not those methods' own minima or saddles.", "search_for_poses": "The bound state is the lowest unreacted one that the searches for reactions met, so only places near the reacting sites were tried.", "search_for_reactions": "The sorts of reaction were chosen by rule, from the molecule's groups and the face's sites. Each was searched with the potential PET-MAD (PET-MAD-S 1.6, learned from r²SCAN without spin), with D3(BJ) added, from many docked starts at a few sites of each kind, by climbing from half-made bonds and by driving them. DFT followed the likeliest paths of the likeliest sorts, going by their tops and by how firmly their products are held. A product is its own path's, and a lower one may lie at another site. A saddle has a negative curvature in DFT, and was followed down on both sides. No barrier was searched for between the gas, the bound state and a path's own start. A lower path, or another reaction altogether, may exist.", "warnings": "The optimiser's points go through the program's interface for dynamics, which can warn of a trajectory's energy whenever the search jumps to an unrelated structure. A real change of electronic state at a given structure shows against its single point, and is then listed as a doubt.", "states": "All of these are r²SCAN+rVV10's, unless a key names another method. An atom's number is its place in the cell, and a bonded neighbour is any atom within about 1.3 times the sum of the covalent radii, which at a saddle can be a mere contact. Energies count from the surface before the step, with any arriving gas far away. An imaginary wavenumber is from DFT's curvature along a direction that the optimiser's model gave, so its size is a lower limit. A slab's gap and edges are those of the whole thin slab at its k-points, surface states and underside included, so they aren't the material's own. Where a molecule has no bound empty level, its LUMO is a state of its box. The dipole is the whole cell's, and is positive where its positive end is on top. Lists of vibrations hold the other atoms still, and so can give a smaller imaginary one. Positions are those of the molecule and the atoms that hold it, with the vacuum along +z."}, "known_errors": ["This method's transition states missed our check against measurements: r²SCAN+rVV10 put 18 of 19, mostly of small molecules on silicon and metals, lower against the gas than experiments do, and was off by 0.38 eV on average (76% of their mean size, or 3.7 decades in a rate at 250 °C), and rev-vdW-DF2 by 0.30 eV (59%). A second check judged r²SCAN+rVV10's mean errors by pass marks that we fixed beforehand. Its measurements are mostly of small molecules, and its desorptions mostly of weakly bound ones, near 200 K. The 55 free-energy barriers to desorption from metals were 22% off, mostly too high, which passes, but is no better than guessing one value for all (rev-vdW-DF2 was 30% off, mostly too low, and misses). Without Au and Ag r²SCAN+rVV10's error is 32%, which would miss. The 31 on bare oxides and graphite were 18% off, which passes (rev-vdW-DF2 was 29% off, and misses). The 20 prefactors of desorption were 1.5 decades off, mostly too high, which only just passes, but is no better than guessing one value for all. The 16 free-energy barriers to a first reaction on metals were 26% off, mostly too low, which misses (rev-vdW-DF2 was 26% off, mostly too low, and misses). The 14 free-energy barriers to a layer's decomposition on metals were 51% off, mostly too high, which misses, and is no better than guessing one value for all (rev-vdW-DF2 was 50% off, and misses). The worst was four times too high, in a perfect layer that left its fragments no free site, and 3 more layers gave no value. The 10 chances that a precursor reacts at a collision were 4.2 decades off, too high in 8, which misses, and is no better than guessing one value for all (rev-vdW-DF2 was 4.0 decades off, too high in 8, and misses). About half of those references are our estimates from the dose that saturates a face, whereas the calculation is for its best site. The 12 chances that H₂ or CH₄ reacts at a collision with a metal were 1.6 decades off, too high in 12, which passes (rev-vdW-DF2 was 1.0 decades off, too high in 10, and passes). The 43 full layers' densities were 27% off, which misses. On metals the outcome was right for 42 of 43 molecules that react on heating, and 18 of 27 that leave whole, which misses. Another 5 of its slowest cases hadn't ended. No rate was checked for a precursor of Mo, Ru or Hf, on a native oxide, or for any precursor on a layer.", "Outside the rates, energies are electronic ones, extrapolated to no smearing, with no zero-point, thermal or entropy terms and no spin–orbit coupling. They hold for this slab and coverage, and the slab's size wasn't varied for this case.", "The layer is one small, perfect patch, and its neighbours' rearranging adds noise to every energy. A molecule beside a gap, a step or an earlier loss may go much sooner. One that has made further bonds to the face or to its neighbours, which this layer leaves out, may go much later.", "These are calculated steps on ideal slabs, and no forecast of whether or where a film grows, even where the methods agree. A rule that we built on such steps called 22 of 50 published cases of selective deposition rightly (44%), where always saying “no selectivity” gets 25.", "The Si₃N₄ slab isn't in its lowest form. The values here count from the slab as it was prepared, unless they say otherwise."], "doubts": ["This is one patch of 1.2 nm² of one glass, whose sites differ from each other and from other patches'. Its top has tetrahedra that share an edge, which may be unusually reactive.", "Some of these results are doubtful; see the notes after them."], "binding": {"value": {"quantity": "adsorption energy, which is negative where it binds. With its sign turned it's the barrier to desorption, if none lies in the way of adsorption", "eV": {"r²SCAN+rVV10": -0.65, "HSE06-D3(BJ)": -0.56, "optB88-vdW": -0.65, "rev-vdW-DF2": -0.58, "ωB97M-V": -0.6}, "agreement": "The slab's 5 methods with dispersion agree on the sign, and span 0.09 eV, or 14% of r²SCAN+rVV10's value."}, "held_by": "2 hydrogen bonds between its H and the face's N and 1 hydrogen bond between its O and the face's H", "shortest_distances_Å": {"its H to the face's N": 2.0, "its O to the face's H": 2.14}, "states": {"the surface alone": {"bonded_neighbours_Å": {"N124": "N125 1.33, C123 1.34", "N139": "N138 1.34, C140 1.34"}, "bader_charges_e": {"N124": -0.64, "N139": -0.68}, "gap_eV": {"r²SCAN+rVV10": 2.67, "HSE06-D3(BJ)": 3.65}, "band_edges_from_the_vacuum_eV": {"r²SCAN+rVV10": {"highest_filled": -4.94, "lowest_empty": -2.27}, "HSE06-D3(BJ)": {"highest_filled": -5.56, "lowest_empty": -1.91}}, "dipole_e_Å": 0.21}, "the free molecule": {"bonded_neighbours_Å": {"O146": "H147 0.96, H148 0.96", "H147": "O146 0.96", "H148": "O146 0.96"}, "bader_charges_e": {"O146": -1.13, "H147": 0.57, "H148": 0.57}, "homo_lumo_gap_eV": {"r²SCAN+rVV10": 7.22, "HSE06-D3(BJ)": 7.97}}, "the bound molecule": {"bonded_neighbours_Å": {"N124": "N125 1.33, C123 1.35", "N139": "N138 1.34, C140 1.35", "O146": "H147 0.97, H148 0.97", "H147": "O146 0.97", "H148": "O146 0.97"}, "bader_charges_e": {"N124": -0.68, "N139": -0.71, "O146": -1.22, "H147": 0.58, "H148": 0.61, "sum over the atoms from the gas": -0.03}, "gap_eV": {"r²SCAN+rVV10": 2.75, "HSE06-D3(BJ)": 3.73}, "dipole_e_Å": 0.21}}, "vibrations": {"method": "r²SCAN+rVV10, harmonic, with imaginary wavenumbers written as negative", "moving_atoms": "H3N2O", "zero_point_energy_less_the_reactants_eV": 0.1, "wavenumbers_per_cm": [3674, 3606, 3341, 1653, 1114, 1020, 1008, 936, 906, 725, 636, 495, 442, 439, 357, 186, 106, 95]}, "positions_Å": "C123 11.31 12.36 16.79; N124 11.35 11.82 15.56; N125 12.20 12.60 14.90; N138 6.85 13.26 14.17; N139 7.34 12.59 15.22; C140 6.77 13.17 16.29; O146 9.04 10.12 15.56; H147 8.54 10.95 15.61; H148 9.93 10.42 15.31"}, "reactions": [{"sort": "the group's replacement by the co-reactant", "equation": "C₆H₄N₃* + H₂O → benzotriazole + OH*", "reacting_bonds": {"where_the_path's_search_began": "at a Si atom bonded to four N, for the first molecule that was tried", "bonds_to_form": ["H147–N111", "O146–Si64"], "bonds_to_break": ["O146–H147", "N112–Si64"]}, "outcome": "One saddle was found on the path.", "doubts": ["Some of these results are doubtful; see the notes after them."], "values": [{"quantity": "barrier, from the bound molecule to the highest saddle", "eV": {"r²SCAN+rVV10": 1.76, "HSE06-D3(BJ)": 1.82, "optB88-vdW": 1.74, "rev-vdW-DF2": 1.71, "ωB97M-V": 1.72}, "agreement": "The slab's 5 methods with dispersion span 0.11 eV, or 6% of r²SCAN+rVV10's value."}, {"quantity": "energy of the highest saddle, from the reactants apart", "eV": {"r²SCAN+rVV10": 1.11, "HSE06-D3(BJ)": 1.26, "optB88-vdW": 1.09, "rev-vdW-DF2": 1.13, "ωB97M-V": 1.12}, "agreement": "The slab's 5 methods with dispersion agree on the sign, and span 0.17 eV, or 15% of r²SCAN+rVV10's value."}, {"quantity": "reaction energy with all the products on the surface, from the reactants apart", "eV": {"r²SCAN+rVV10": -0.77, "HSE06-D3(BJ)": -0.65, "optB88-vdW": -0.7, "rev-vdW-DF2": -0.65, "ωB97M-V": -0.78}, "agreement": "The slab's 5 methods with dispersion agree on the sign, and span 0.13 eV, or 17% of r²SCAN+rVV10's value."}, {"quantity": "reaction energy with the by-product in the gas, from the reactants apart", "eV": {"r²SCAN+rVV10": -0.33, "HSE06-D3(BJ)": -0.17, "optB88-vdW": -0.14, "rev-vdW-DF2": -0.32, "ωB97M-V": -0.24}, "agreement": "The slab's 5 methods with dispersion agree on the sign, and span 0.19 eV, or 58% of r²SCAN+rVV10's value."}, {"quantity": "desorption energy of the by-product, which includes the surface's relaxation afterwards, with no barrier searched for", "eV": {"r²SCAN+rVV10": 0.44, "HSE06-D3(BJ)": 0.49, "optB88-vdW": 0.56, "rev-vdW-DF2": 0.34, "ωB97M-V": 0.54}, "agreement": "The slab's 5 methods with dispersion agree on the sign, and span 0.22 eV, or 50% of r²SCAN+rVV10's value."}], "notes": ["Where two minima follow each other on the path, the saddle between them wasn't located. They can differ in conformation or in bonding."], "states": [{"state": "the path's start", "is": "a minimum", "energy_eV": -0.65, "lengths_Å": {"H147–N111": 3.13, "O146–Si64": 4.19, "O146–H147": 0.97, "N112–Si64": 1.83}, "bonded_neighbours_Å": {"Si64": "N65 1.67, N43 1.68, N55 1.69, N112 1.83", "N111": "N112 1.33, C110 1.34", "N112": "N111 1.33, N113 1.34, Si64 1.83", "O146": "H147 0.97, H148 0.97", "H147": "O146 0.97"}, "bader_charges_e": {"Si64": 3.22, "N111": -0.69, "N112": -0.59, "O146": -1.22, "H147": 0.58, "sum over the atoms from the gas": -0.03}, "gap_eV": {"r²SCAN+rVV10": 2.75, "HSE06-D3(BJ)": 3.73}, "dipole_e_Å": 0.21}, {"state": "the saddle", "is": "a saddle", "energy_eV": 1.11, "lengths_Å": {"H147–N111": 1.86, "O146–Si64": 2.3, "O146–H147": 0.97, "N112–Si64": 1.99}, "angles_deg": {"O146–H147–N111": 127, "H147–O146–Si64": 111, "N112–Si64–O146": 71}, "imaginary_wavenumber_per_cm": 163, "bonded_neighbours_Å": {"Si64": "N65 1.68, N43 1.73, N55 1.74, N112 1.99", "N111": "N112 1.35, C110 1.35", "N112": "N113 1.32, N111 1.35, Si64 1.99", "O146": "H147 0.97, H148 0.99", "H147": "O146 0.97"}, "bader_charges_e": {"Si64": 3.17, "N111": -0.73, "N112": -0.48, "O146": -1.24, "H147": 0.6}, "gap_eV": {"r²SCAN+rVV10": 2.69, "HSE06-D3(BJ)": 3.67}, "dipole_e_Å": 0.22}, {"state": "intermediate 1", "is": "a minimum", "energy_eV": 0.86, "lengths_Å": {"H147–N111": 1.53, "O146–Si64": 1.79, "O146–H147": 1.03, "N112–Si64": 2.26}}, {"state": "the path's end", "is": "a minimum", "energy_eV": -0.77, "lengths_Å": {"H147–N111": 1.02, "O146–Si64": 1.65, "O146–H147": 1.79, "N112–Si64": 4.01}, "bonded_neighbours_Å": {"Si64": "O146 1.65, N65 1.68, N43 1.69, N55 1.71", "N111": "H147 1.02, N112 1.35, C110 1.35", "N112": "N113 1.29, N111 1.35", "O146": "H148 0.97, Si64 1.65", "H147": "N111 1.02"}, "bader_charges_e": {"Si64": 3.26, "N111": -0.87, "N112": -0.07, "O146": -1.46, "H147": 0.52}, "gap_eV": {"r²SCAN+rVV10": 3.16, "HSE06-D3(BJ)": 3.96}, "dipole_e_Å": 0.12}, {"state": "the surface after the step", "is": "a minimum", "lengths_Å": {"O146–Si64": 1.65}, "bonded_neighbours_Å": {"Si64": "O146 1.65, N65 1.69, N43 1.69, N55 1.72", "O146": "H148 0.96, Si64 1.65"}, "bader_charges_e": {"Si64": 3.26, "O146": -1.45}, "gap_eV": {"r²SCAN+rVV10": 2.84, "HSE06-D3(BJ)": 3.82}, "band_edges_from_the_vacuum_eV": {"r²SCAN+rVV10": {"highest_filled": -4.99, "lowest_empty": -2.15}, "HSE06-D3(BJ)": {"highest_filled": -5.62, "lowest_empty": -1.8}}, "dipole_e_Å": 0.17}, {"state": "the leaving gas", "is": "a molecule of C₆H₅N₃", "lengths_Å": {"H147–N111": 1.01}, "bonded_neighbours_Å": {"N111": "H147 1.01, C110 1.36, N112 1.36", "N112": "N113 1.29, N111 1.36", "H147": "N111 1.01"}, "bader_charges_e": {"N111": -0.84, "N112": -0.05, "H147": 0.45}, "homo_lumo_gap_eV": {"r²SCAN+rVV10": 4.18, "HSE06-D3(BJ)": 4.96}}], "vibrations_at_its_top": {"method": "r²SCAN+rVV10, harmonic, with imaginary wavenumbers written as negative", "moving_atoms": "C6H9N4OSi", "zero_point_energy_less_the_reactants_eV": 0.11, "wavenumbers_per_cm": [3611, 3441, 3294, 3283, 3282, 3190, 3180, 3168, 3157, 1652, 1642, 1591, 1523, 1474, 1429, 1369, 1334, 1279, 1185, 1171, 1159, 1150, 1119, 1117, 1050, 1022, 994, 992, 960, 933, 925, 862, 805, 790, 789, 760, 747, 712, 695, 663, 640, 639, 610, 597, 590, 576, 542, 524, 476, 458, 435, 370, 356, 306, 272, 197, 181, 141, 130, 91, 86, 64, -128]}, "positions_Å": {"the saddle": "N43 6.92 7.63 11.18; N55 8.97 8.79 12.13; Si64 7.87 7.53 12.62; N65 8.73 6.09 12.50; C107 6.93 5.23 18.25; C108 6.06 6.34 18.46; C109 5.63 7.14 17.43; C110 6.10 6.83 16.14; N111 5.97 7.47 14.95; N112 6.78 6.79 14.11; N113 7.37 5.75 14.67; C114 6.98 5.73 15.94; C115 7.39 4.90 17.00; H116 7.23 4.63 19.10; H117 5.74 6.56 19.47; H118 5.00 8.00 17.62; H119 8.07 4.07 16.84; O146 8.01 8.93 14.45; H147 7.24 8.82 15.02; H148 7.89 9.81 14.01", "the surface after the step": "N43 7.04 7.59 11.08; N55 8.94 8.84 12.38; Si64 7.90 7.49 12.54; N65 8.70 6.00 12.51; O146 7.00 7.53 13.92; H148 6.80 6.66 14.28"}, "notes_on_the_results": {"doubts": ["N112–Si64 and O146–H147 parted between intermediate 1 and the path's end, where no saddle was located, so the saddles given are those of other parts of the step."]}}], "rates": {"about": "Rates are by transition-state theory, from each named method's energies on r²SCAN+rVV10's structures, with a value for each temperature. The spread is the range of the methods' logarithms. rev-vdW-DF2 and optB88-vdW are close kin, so their agreement shows little. Gases are ideal, with their translation, rigid rotation, symmetry number and spin. Calculated vibrations are r²SCAN+rVV10's harmonic ones, of the whole molecule and of the surface's light atoms that it engages. A small imaginary one counts as real, and any under 50 cm⁻¹ is raised to that. Every site is taken to cover 0.2 nm², to match the calculated one, to ignore its neighbours and to trap each molecule that strikes it while it's empty. Desorption follows from that by detailed balance. “At once” marks a constant over kT/h, about 10¹³ s⁻¹, where this theory fails and no spread is given. A reaction's rate is how fast an unreacted site is converted for good, if that were its only reaction. A layer's group that leaves as a molecule counts as lost only once it's in the gas. The rate includes the wait for a molecule, so it can't exceed the collisions, and methods that all reach that limit may still differ on the barrier. Tunnelling, other conformers and a weakly bound molecule's free gliding are left out, so the spread isn't the whole error. These are single steps on an ideal face, and not rates of growth.", "celsius": [150, 250, 350, 450], "gas_pressure_Pa": 10, "log10_collisions_with_a_site_per_second": [4.8, 4.7, 4.7, 4.7], "the_whole_molecule": {"vibrations": "calculated", "entropy_of_adsorption_J_per_mol_K_at_250_C_and_1_bar": -138, "desorption": {"log10_prefactor_per_second_at_250_C": 15.7, "arrhenius_activation_energy_eV_at_250_C": {"r²SCAN+rVV10": 0.53, "rev-vdW-DF2": 0.46, "optB88-vdW": 0.54, "HSE06-D3(BJ)": 0.45, "ωB97M-V": 0.48}, "log10_rate_constant_per_second": {"r²SCAN+rVV10": [9.3, 10.6, 11.4, 12.0], "rev-vdW-DF2": [10.2, 11.3, 12.0, 12.5], "optB88-vdW": [9.3, 10.5, 11.4, 11.9], "HSE06-D3(BJ)": [10.4, 11.4, 12.1, 12.6], "ωB97M-V": [9.9, 11.1, 11.8, 12.3], "spread": [1.1, 0.9, 0.7, 0.7]}}, "log10_share_of_sites_taken_if_it_did_not_react": {"r²SCAN+rVV10": [-4.6, -5.8, -6.7, -7.3], "rev-vdW-DF2": [-5.4, -6.5, -7.3, -7.8], "optB88-vdW": [-4.5, -5.8, -6.7, -7.3], "HSE06-D3(BJ)": [-5.6, -6.7, -7.4, -7.9], "ωB97M-V": [-5.2, -6.3, -7.1, -7.7], "spread": [1.1, 0.9, 0.7, 0.6]}}, "reactions": [{"equation": "C₆H₄N₃* + H₂O → benzotriazole + OH*", "vibrations": "calculated", "over_its_transition_state_from_the_bound_molecule": {"log10_prefactor_per_second_at_250_C": 11.2, "arrhenius_activation_energy_eV_at_250_C": {"r²SCAN+rVV10": 1.74, "rev-vdW-DF2": 1.69, "optB88-vdW": 1.73, "HSE06-D3(BJ)": 1.81, "ωB97M-V": 1.71}, "log10_rate_constant_per_second": {"r²SCAN+rVV10": [-9.6, -5.6, -2.9, -1.0], "rev-vdW-DF2": [-9.0, -5.1, -2.5, -0.6], "optB88-vdW": [-9.4, -5.5, -2.8, -0.9], "HSE06-D3(BJ)": [-10.4, -6.2, -3.5, -1.4], "ωB97M-V": [-9.2, -5.3, -2.6, -0.7], "spread": [1.4, 1.1, 1.0, 0.8]}}, "log10_reverse_rate_constant_per_second": {"r²SCAN+rVV10": [-10.6, -6.4, -3.5, -1.4], "rev-vdW-DF2": [-9.4, -5.4, -2.7, -0.7], "optB88-vdW": [-9.5, -5.5, -2.7, -0.7], "HSE06-D3(BJ)": [-10.9, -6.6, -3.7, -1.6], "ωB97M-V": [-10.8, -6.5, -3.6, -1.5], "spread": [1.5, 1.2, 1.0, 0.9]}, "desorption_of_its_by_product": {"log10_rate_constant_per_second": {"r²SCAN+rVV10": ["at once", "at once", "at once", "at once"], "rev-vdW-DF2": ["at once", "at once", "at once", "at once"], "optB88-vdW": [12.4, "at once", "at once", "at once"], "HSE06-D3(BJ)": ["at once", "at once", "at once", "at once"], "ωB97M-V": [12.7, "at once", "at once", "at once"]}}, "log10_chance_that_a_colliding_molecule_reacts_before_it_leaves": {"r²SCAN+rVV10": [-18.9, -16.2, -14.3, -12.9], "rev-vdW-DF2": [-19.2, -16.4, -14.5, -13.1], "optB88-vdW": [-18.7, -16.0, -14.2, -12.8], "HSE06-D3(BJ)": [-20.7, -17.6, -15.5, -14.0], "ωB97M-V": [-19.1, -16.3, -14.4, -13.0], "spread": [2.0, 1.6, 1.3, 1.2]}, "log10_rate_per_site_per_second": {"r²SCAN+rVV10": [-14.1, -11.5, -9.6, -8.3], "rev-vdW-DF2": [-14.4, -11.7, -9.8, -8.4], "optB88-vdW": [-13.9, -11.3, -9.5, -8.1], "HSE06-D3(BJ)": [-15.9, -12.9, -10.8, -9.3], "ωB97M-V": [-14.3, -11.6, -9.7, -8.4], "spread": [2.0, 1.6, 1.3, 1.2]}}]}, "notes_on_the_results": {"doubts": ["The layer is crowded, in that its weakest molecule gains 0.5 eV less than a lone one in r²SCAN+rVV10. Any one molecule's loss can relieve that, so a fast loss may only thin the layer."]}, "run_times": ["r²SCAN+rVV10 relaxation, with the learned potential PET-MAD choosing the steps, 5 runs (134 to 148 atoms): 61 to 217 s each on 16 vCPUs (AMD EPYC, Intel Xeon).", "r²SCAN+rVV10 single point, with a search for lower electronic states, 9 runs (134 to 148 atoms): 59 to 117 s each on 16 vCPUs (AMD EPYC).", "r²SCAN+rVV10 relaxation of a molecule in the DFT code, with the learned potential PET-MAD choosing the steps, 2 runs (3 to 14 atoms): 14 to 39 s each on 8 vCPUs (AMD EPYC).", "r²SCAN+rVV10 single point of a molecule in the DFT code, with a search for lower electronic states, 2 runs (3 to 14 atoms): 15 to 52 s each on 8 vCPUs (AMD EPYC).", "search for the step's paths with the learned potential PET-MAD and D3(BJ) (148 atoms): 7,195 s on 32 vCPUs (AMD EPYC).", "r²SCAN+rVV10 search for saddles and their ends in the DFT code, with the learned potential PET-MAD choosing the steps (148 atoms): 1,643 s on 16 vCPUs (AMD EPYC).", "anneals by molecular dynamics, and relaxations with a learned potential, and not DFT (134 atoms): 61 s on one shared H100.", "rev-vdW-DF2 single point of a molecule in the DFT code, with a search for lower electronic states, 2 runs (3 to 14 atoms): 9 to 37 s each on 8 vCPUs (AMD EPYC).", "optB88-vdW single point of a molecule in the DFT code, with a search for lower electronic states, 2 runs (3 to 14 atoms): 16 to 31 s each on 8 vCPUs (AMD EPYC).", "HSE06-D3(BJ) single point of a molecule in the DFT code, with a search for lower electronic states, 2 runs (3 to 14 atoms): 10 to 39 s each on 8 vCPUs (AMD EPYC).", "ωB97M-V single point of a molecule in the DFT code, with a search for lower electronic states, 2 runs (3 to 14 atoms): 44 to 158 s each on 8 vCPUs (AMD EPYC).", "rev-vdW-DF2 single point, with a search for lower electronic states (145 atoms): 49 s on 16 vCPUs (Intel Xeon).", "optB88-vdW single point, with a search for lower electronic states (145 atoms): 37 s on 16 vCPUs (AMD EPYC).", "HSE06-D3(BJ) single point, with a search for lower electronic states (145 atoms): 12 s on one H200.", "ωB97M-V single point, with a search for lower electronic states (145 atoms): 26 s on one H200.", "rev-vdW-DF2 single points on 4 structures in the DFT code, with a search for lower electronic states (148 atoms): 227 s on 16 vCPUs (AMD EPYC).", "optB88-vdW single points on 4 structures in the DFT code, with a search for lower electronic states (148 atoms): 242 s on 16 vCPUs (AMD EPYC).", "HSE06-D3(BJ) single points on 4 structures in the DFT code, with a search for lower electronic states (148 atoms): 45 s on one H200.", "ωB97M-V single points on 4 structures in the DFT code, with a search for lower electronic states (148 atoms): 100 s on one H200.", "r²SCAN+rVV10 force constants by finite differences in the DFT code, 13 runs (134 to 148 atoms): 179 to 701 s each on 16 vCPUs (AMD EPYC, Intel Xeon).", "r²SCAN+rVV10 force constants by finite differences in the DFT code, 2 runs (3 to 14 atoms): 57 to 435 s each on 8 vCPUs (AMD EPYC)."]}